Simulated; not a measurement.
{"material": "amorphous SiO₂/largely crystalline HfO₂ with an oxide layer of 50% Ga and 50% Sn", "family": "dipole layers between amorphous silica and largely crystalline hafnia", "design": {"dopant": "Sn", "codopant": "Ga", "share": 50}, "added_cations_1e14_per_cm2": {"Ga": 3.63, "Sn": 3.63}, "method": "Learned potentials made this structure. NEP89 quenched the two films, and PET-MAD relaxed them, and then, with every mass set to 25 u, melted the middle of the stack at 5000 K, held it at 3200 K for 4.5 ps, cooled it to 1400 K in 9 ps and then to 100 K, and relaxed it. r²SCAN at 500 eV (PAW, Γ point, dipole correction) then relaxed it for up to 12 steps, towards 0.12 eV/Å. Atoms tagged 0 stayed where the potentials put them, and those tagged 2 moved as one body. The undoped stacks' and crystalline oxides' values were calculated beforehand in the DFT code, with the same PAW files. A threshold shift is the vacuum step of a blank, which is the same stack with a layer of HfO₂, less this stack's.", "check_against_measurements": "This method missed its check: for six elements, differences between mean shifts were 0.32 V off, where 0.25 was allowed and predicting no change gives 0.44. That supports a large change's direction, and not its size. The other quantities are unchecked. No measured shift was compared for Ga. No measured shift was compared for Sn.", "limits": "There is no silicon channel, gate metal or fixed charge, and the layer was put at the interface by hand. The potentials have no explicit long-range electrostatics. PET-MAD's energies favour large dipoles more than r²SCAN's do, so it probably exaggerates differences between layers. The slab's free faces can set its gap. The melt's height is fixed by an assumed volume for each oxide, which the added thickness mostly repeats.", "note": "This is one small glass. Its step scatters from glass to glass by 0.6 to 1.2 V, depending on the layer, so only the mean of many is a prediction. A state's shares are as the DFT code divides it among the atoms, and another division would give other shares.", "zero_of_the_shifts": "The blank only adds HfO₂ to HfO₂, which should shift nothing, yet its vacuum step lies 0.26 ± 0.05 V from that of the stack with no layer, for an unknown cause. So the zero of these shifts is unsure by about that much, and those from the blank were mostly more negative than the measured ones.", "threshold_shift_of_all_cells_V": {"mean": 0.035, "standard_error": 0.071, "cells": 122, "mean_from_the_stack_with_no_layer": 0.296}, "r2SCAN": {"vacuum_step_hafnia_less_silica_eV": -1.704, "slab_gap_eV": 3.218, "highest_filled_state_shares": {"Si": 0.0, "O": 0.95, "Hf": 0.01, "Sn": 0.0, "Ga": 0.04}, "lowest_empty_state_shares": {"Si": 0.04, "O": 0.57, "Hf": 0.03, "Sn": 0.31, "Ga": 0.05}, "threshold_shift_V": -0.388, "largest_force_left_eV_per_angstrom": 0.065, "dopants": {"Ga": {"effective_coordination_number": 4.17, "oxygen_bond_angstrom": 1.889, "share_of_its_oxygens_on_Si": 0.21, "share_of_its_oxygens_on_Hf": 0.57}, "Sn": {"effective_coordination_number": 4.47, "oxygen_bond_angstrom": 2.003, "share_of_its_oxygens_on_Si": 0.53, "share_of_its_oxygens_on_Hf": 0.29}}, "Si_O_Si_bridges": 42, "oxygens_on_one_Si": 12, "O_O_bonds": 0}, "structure_from_the_learned_potentials": {"cell_angstrom": [10.5, 10.5, 29.0], "elements": "Si O Si Si Si O O O O Si O O Si O O O O O Si O O Si O O Si Si O Si O Si O O O O Si O O Si O Si O O O Si Si O Si Si Si O Si O O O Si O O O O O O O O Si O O O O O Si O O O Hf Hf Hf Hf Hf Hf O Hf O Hf O O O O O Hf Hf O O O O Hf O O O Hf O O O O O Hf O O O O Hf Hf Hf Hf O O O O O O O O Hf O Hf O O O Hf O O O O Hf O O O O Hf O Hf O O Hf O O O Sn O O O O Sn O O Ga O O Sn O Sn Ga O Ga O Ga O", "tags": "1111011000111011111000110010011000100100011110010011110001100100001101111212212111112121222112222111121212112122121122111121122111221122222212221111111111111111111111", "positions_angstrom": [[8.275, 0.564, 13.334], [3.036, 2.191, 13.337], [3.018, 8.752, 13.095], [2.511, 7.661, 9.432], [8.864, 7.868, 6.398], [9.762, 0.872, 14.022], [1.83, 7.03, 10.724], [5.533, 2.681, 6.736], [7.373, 4.471, 6.096], [2.384, 2.802, 8.951], [0.406, 9.272, 15.199], [9.446, 4.091, 10.285], [6.14, 4.667, 11.562], [10.433, 10.126, 8.626], [5.139, 10.351, 10.69], [8.643, 1.49, 9.662], [8.37, 8.101, 10.716], [3.37, 1.754, 9.743], [7.551, 7.526, 9.429], [9.747, 3.645, 5.447], [7.304, 3.575, 8.54], [9.928, 2.061, 5.827], [4.135, 8.28, 11.934], [7.918, 1.122, 11.893], [4.35, 5.27, 8.856], [6.373, 3.944, 7.246], [3.332, 9.029, 9.649], [0.784, 9.171, 7.614], [3.167, 4.187, 8.736], [1.83, 6.189, 12.1], [0.27, 2.56, 12.259], [6.188, 0.344, 5.717], [8.029, 0.079, 7.562], [1.421, 7.861, 8.3], [0.278, 3.722, 11.146], [2.064, 2.247, 7.488], [4.922, 0.519, 8.069], [7.473, 2.041, 10.669], [10.311, 8.581, 6.477], [8.949, 4.845, 6.228], [3.718, 6.763, 8.935], [0.601, 5.145, 11.903], [6.969, 3.519, 18.08], [8.508, 4.586, 9.087], [4.798, 1.013, 9.61], [1.906, 10.106, 6.931], [2.13, 1.106, 6.354], [6.768, 0.908, 15.743], [5.07, 1.144, 6.569], [5.334, 5.141, 7.587], [5.42, 8.564, 15.123], [7.135, 6.142, 18.036], [6.023, 1.96, 9.974], [7.67, 5.905, 9.522], [7.746, 10.481, 5.956], [3.649, 1.097, 5.771], [9.071, 6.394, 5.723], [5.162, 4.983, 10.294], [7.284, 3.566, 11.259], [9.815, 1.931, 7.456], [0.899, 1.515, 5.356], [6.248, 9.847, 15.656], [9.45, 4.824, 7.785], [9.256, 0.728, 8.395], [8.181, 7.773, 7.883], [7.981, 8.925, 5.517], [3.067, 5.237, 12.424], [7.134, 1.287, 14.225], [8.751, 1.072, 5.239], [4.722, 8.822, 10.497], [5.979, 8.018, 9.769], [1.199, 3.164, 9.935], [1.683, 0.906, 20.167], [7.0, 9.104, 23.332], [5.461, 7.432, 18.283], [8.75, 6.52, 22.233], [5.248, 1.269, 22.23], [3.502, 4.824, 19.58], [5.248, 6.518, 22.234], [9.517, 4.205, 17.584], [7.005, 4.816, 19.678], [3.349, 1.187, 18.024], [8.651, 2.353, 18.376], [5.223, 3.711, 19.93], [1.747, 10.399, 23.701], [8.78, 3.715, 19.954], [0.003, 5.112, 21.753], [1.913, 9.014, 19.073], [10.499, 9.107, 23.332], [1.748, 6.519, 22.237], [10.495, 10.361, 21.748], [3.804, 3.694, 17.835], [0.09, 6.668, 18.494], [3.497, 10.356, 21.746], [10.499, 3.855, 23.334], [7.0, 2.382, 21.942], [1.746, 2.705, 23.758], [5.259, 6.23, 19.995], [8.82, 7.706, 18.437], [0.125, 1.458, 17.951], [8.664, 6.286, 20.071], [8.75, 7.956, 23.759], [8.303, 1.098, 16.45], [5.248, 10.397, 23.703], [6.891, 10.029, 19.681], [10.5, 7.637, 21.942], [1.677, 6.89, 16.316], [7.045, 8.689, 18.144], [8.747, 10.398, 23.707], [3.357, 10.388, 19.613], [8.75, 1.269, 22.232], [3.499, 9.105, 23.331], [10.478, 10.351, 19.542], [1.748, 7.959, 23.761], [5.115, 0.99, 20.088], [2.345, 4.022, 15.711], [7.001, 10.355, 21.747], [3.498, 7.631, 21.945], [3.467, 6.324, 18.058], [4.948, 9.014, 19.438], [4.013, 8.93, 14.372], [5.283, 2.286, 18.334], [10.498, 2.389, 21.939], [2.055, 2.621, 17.296], [9.572, 6.839, 13.561], [7.0, 7.632, 21.943], [8.746, 5.147, 23.704], [10.179, 0.297, 16.164], [8.96, 1.118, 20.046], [5.626, 1.816, 16.382], [5.249, 2.705, 23.756], [3.495, 5.104, 21.751], [10.419, 4.96, 19.554], [1.559, 3.838, 18.944], [6.996, 5.106, 21.748], [3.498, 2.382, 21.943], [5.247, 5.146, 23.706], [3.497, 3.854, 23.334], [8.75, 2.706, 23.76], [1.746, 1.271, 22.228], [1.877, 6.15, 20.121], [5.249, 7.956, 23.757], [6.999, 3.853, 23.332], [1.748, 5.148, 23.713], [6.997, 1.059, 18.518], [8.794, 9.071, 19.971], [8.018, 7.657, 12.657], [1.283, 1.48, 15.618], [8.154, 9.464, 13.358], [5.424, 4.168, 12.979], [6.379, 7.546, 14.217], [1.266, 1.302, 13.495], [1.94, 7.421, 13.259], [4.933, 7.715, 16.414], [6.171, 5.604, 14.221], [9.946, 9.416, 17.756], [2.099, 10.06, 12.859], [3.551, 3.964, 13.848], [4.409, 5.411, 14.999], [0.079, 7.389, 15.16], [8.269, 5.24, 16.637], [6.853, 5.989, 12.303], [1.805, 7.296, 18.452], [7.378, 4.741, 15.207], [3.093, 5.682, 16.272], [9.052, 6.967, 16.411]]}, "structure_after_r2SCAN": {"cell_angstrom": [10.5, 10.5, 29.0], "elements": "Si O Si Si Si O O O O Si O O Si O O O O O Si O O Si O O Si Si O Si O Si O O O O Si O O Si O Si O O O Si Si O Si Si Si O Si O O O Si O O O O O O O O Si O O O O O Si O O O Hf Hf Hf Hf Hf Hf O Hf O Hf O O O O O Hf Hf O O O O Hf O O O Hf O O O O O Hf O O O O Hf Hf Hf Hf O O O O O O O O Hf O Hf O O O Hf O O O O Hf O O O O Hf O Hf O O Hf O O O Sn O O O O Sn O O Ga O O Sn O Sn Ga O Ga O Ga O", "tags": "1111011000111011111000110010011000100100011110010011110001100100001101111212212111112121222112222111121212112122121122111121122111221122222212221111111111111111111111", "positions_angstrom": [[8.113, 0.374, 13.186], [2.876, 2.063, 13.129], [2.909, 8.673, 12.971], [2.489, 7.632, 9.427], [8.864, 7.868, 6.398], [9.605, 0.694, 13.839], [1.752, 6.931, 10.655], [5.533, 2.681, 6.736], [7.373, 4.471, 6.096], [2.384, 2.802, 8.951], [0.332, 9.113, 15.048], [9.418, 4.154, 10.288], [6.112, 4.509, 11.51], [10.433, 10.126, 8.626], [5.073, 10.335, 10.689], [8.692, 1.541, 9.647], [8.318, 8.065, 10.699], [3.353, 1.755, 9.756], [7.516, 7.517, 9.394], [9.747, 3.645, 5.447], [7.304, 3.575, 8.54], [9.928, 2.061, 5.827], [4.07, 8.197, 11.856], [7.786, 0.809, 11.7], [4.35, 5.27, 8.856], [6.373, 3.944, 7.246], [3.278, 9.02, 9.635], [0.784, 9.171, 7.614], [3.167, 4.187, 8.736], [1.81, 6.096, 12.029], [0.105, 2.428, 12.143], [6.188, 0.344, 5.717], [8.029, 0.079, 7.562], [1.421, 7.861, 8.3], [0.219, 3.658, 11.11], [2.064, 2.247, 7.488], [4.922, 0.519, 8.069], [7.451, 1.941, 10.625], [10.311, 8.581, 6.477], [8.949, 4.845, 6.228], [3.718, 6.763, 8.935], [0.622, 5.0, 11.961], [6.75, 3.311, 17.82], [8.492, 4.596, 9.068], [4.767, 0.997, 9.604], [1.906, 10.106, 6.931], [2.13, 1.106, 6.354], [6.563, 0.789, 15.516], [5.07, 1.144, 6.569], [5.334, 5.141, 7.587], [5.243, 8.454, 14.978], [6.909, 5.932, 17.768], [6.012, 1.931, 9.914], [7.625, 5.9, 9.486], [7.746, 10.481, 5.956], [3.649, 1.097, 5.771], [9.071, 6.394, 5.723], [5.178, 4.893, 10.243], [7.303, 3.425, 11.295], [9.815, 1.931, 7.456], [0.899, 1.515, 5.356], [6.086, 9.72, 15.513], [9.45, 4.824, 7.785], [9.256, 0.728, 8.395], [8.181, 7.773, 7.883], [7.981, 8.925, 5.517], [3.097, 5.189, 12.288], [6.943, 1.147, 13.993], [8.751, 1.072, 5.239], [4.681, 8.804, 10.456], [5.948, 8.026, 9.722], [1.165, 3.144, 9.904], [1.439, 0.67, 19.905], [6.747, 8.837, 23.067], [5.232, 7.226, 18.069], [8.497, 6.253, 21.968], [4.994, 1.001, 21.965], [3.27, 4.602, 19.338], [4.995, 6.25, 21.969], [9.324, 4.01, 17.366], [6.776, 4.59, 19.415], [3.125, 0.999, 17.778], [8.409, 2.134, 18.118], [4.985, 3.476, 19.66], [1.494, 10.132, 23.436], [8.544, 3.473, 19.706], [-0.25, 4.844, 21.489], [1.666, 8.806, 18.803], [10.246, 8.839, 23.068], [1.495, 6.251, 21.972], [10.242, 10.093, 21.484], [3.571, 3.521, 17.56], [-0.147, 6.471, 18.281], [3.244, 10.088, 21.481], [10.246, 3.587, 23.07], [6.747, 2.114, 21.678], [1.493, 2.438, 23.493], [5.031, 5.992, 19.754], [8.582, 7.498, 18.201], [-0.102, 1.268, 17.716], [8.411, 6.038, 19.812], [8.497, 7.688, 23.495], [8.107, 0.974, 16.2], [4.995, 10.129, 23.438], [6.684, 9.845, 19.413], [10.247, 7.37, 21.678], [1.488, 6.664, 16.147], [6.813, 8.477, 17.931], [8.494, 10.13, 23.442], [3.124, 10.167, 19.352], [8.497, 1.002, 21.967], [3.246, 8.837, 23.066], [10.238, 10.123, 19.287], [1.495, 7.691, 23.496], [4.886, 0.764, 19.82], [2.125, 3.851, 15.457], [6.748, 10.087, 21.482], [3.245, 7.363, 21.68], [3.266, 6.124, 17.847], [4.709, 8.804, 19.196], [3.865, 8.931, 14.25], [5.04, 2.083, 18.064], [10.245, 2.121, 21.675], [1.837, 2.434, 17.054], [9.512, 6.725, 13.362], [6.747, 7.364, 21.678], [8.493, 4.879, 23.439], [9.983, 0.126, 15.936], [8.646, 0.844, 19.765], [5.396, 1.711, 16.088], [4.996, 2.437, 23.492], [3.242, 4.836, 21.486], [10.182, 4.733, 19.297], [1.339, 3.612, 18.721], [6.743, 4.838, 21.484], [3.245, 2.114, 21.678], [4.994, 4.879, 23.442], [3.244, 3.586, 23.069], [8.497, 2.438, 23.495], [1.493, 1.003, 21.964], [1.644, 5.926, 19.862], [4.996, 7.688, 23.492], [6.746, 3.585, 23.067], [1.495, 4.88, 23.448], [6.73, 0.838, 18.192], [8.582, 8.825, 19.74], [7.899, 7.515, 12.58], [1.103, 1.31, 15.401], [7.986, 9.284, 13.373], [5.328, 3.986, 12.868], [6.18, 7.411, 14.086], [1.12, 1.158, 13.314], [1.89, 7.319, 13.179], [4.703, 7.573, 16.221], [5.999, 5.478, 14.102], [9.668, 9.239, 17.506], [1.954, 9.94, 12.66], [3.438, 3.809, 13.661], [4.276, 5.206, 14.886], [-0.06, 7.245, 14.996], [8.106, 5.062, 16.413], [6.779, 5.846, 12.234], [1.578, 7.078, 18.201], [7.262, 4.577, 14.962], [2.91, 5.45, 16.092], [8.869, 6.801, 16.175]]}, "run_times": ["melt and quench of 2 cells with the learned potential PET-MAD, 64 runs (166 atoms): 2,485 to 5,979 s each on 4 vCPUs (AMD EPYC, Intel Xeon).", "r²SCAN relaxation, 128 runs (166 atoms): 150 to 1,558 s each on 16 vCPUs (AMD EPYC, Intel Xeon).", "HSE06 single point, 4 runs (166 atoms): 434 to 637 s each on 16 vCPUs (AMD EPYC)."]}